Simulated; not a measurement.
{"formula": "Ni6PtSb", "space_group": "P-6m2", "property": "orbital make-up of the electronic states", "method": {"name": "r²SCAN, with Löwdin's projections of the states", "program": "our DFT code", "known_error": "In our tests on 61 crystals, our DFT code and VASP agreed within 0.05 eV on a centre and 1 point on a share nine times in ten, but another choice of orbitals often changes a share by 10 to 60% of itself, and typically moves a centre by 0.1 eV, or by 0.3 for an early metal's d and 0.7 for a metal's p."}, "notes": ["Our DFT code projects the states on free atoms' orbitals, made orthogonal by Löwdin's method, and our own script averages over energy, so counts and shares are approximate.", "A shell's centre is the mean energy of the middle 80% of its filled states, over all its element's atoms, and its marks are the means around their 10% and 90% points. Its count includes its share of the bonds, so a formally empty shell has one too.", "Energies are from the Fermi level, and states are counted down to −12 eV, or −17 for Sb 5s and Sb 5p. A shell may have gaps between its marks, so its centre is a mean and needn't be a level. Weight in a distant band can pull a mark far out, and the centre too.", "Densities of states are of both spins, and are converged to about 5%, except beside narrow peaks and in dips. Those at the Fermi level are averaged over about 0.1 eV, so beside a steep edge they take in its tail.", "The rest of the states lies in shells that aren't named, such as most elements' outer s, or in no orbital, as between the atoms. Most metals' empty p shells aren't projected on, so their neighbours' counts and shares take in part of that weight.", "These states are calculated without spin–orbit coupling, which would split Pt 5d and Sb 5p.", "The remaining notes are on the crystal's structure and ground state.", "r²SCAN can give a metal moments that are too large, or that the real one lacks, and can choose the wrong order."], "values": {"filled_shells": {"Ni 3d": {"electrons_per_atom": 8.9, "centre_eV": -2.01, "lower_mark_eV": -4.1, "upper_mark_eV": -0.6}, "Pt 5d": {"electrons_per_atom": 9.0, "centre_eV": -3.83, "lower_mark_eV": -5.6, "upper_mark_eV": -0.9}, "Sb 5s": {"electrons_per_atom": 1.6, "centre_eV": -11.02, "lower_mark_eV": -12.2, "upper_mark_eV": -4.2}, "Sb 5p": {"electrons_per_atom": 3.6, "centre_eV": -5.39, "lower_mark_eV": -7.6, "upper_mark_eV": -2.1}}, "states_at_the_fermi_level_per_eV_per_atom": 1.36, "mean_states_per_eV_per_atom_in_ranges_from_the_fermi_level": {"−1.5 to 0 eV": 1.8, "−0.3 to 0 eV": 1.28, "0 to 0.3 eV": 1.05, "0 to 1.5 eV": 0.55}, "shares_at_the_fermi_level_percent": {"Ni 3d": 84, "Pt 5d": 8, "Sb 5p": 3, "Sb 5s": 1, "the rest": 4}, "states_at_the_fermi_level_per_eV_per_atom_of_its_element": {"Ni 3d": 1.52, "Pt 5d": 0.9, "Sb 5s": 0.069, "Sb 5p": 0.31}}, "structure": {"cell": {"a": 5.161, "c": 4.232}, "sites": [["Ni", "3j", 0.5075, 0.4925, 0], ["Ni", "3k", 0.8308, 0.1692, 0.5], ["Pt", "1a", 0, 0, 0], ["Sb", "1d", "1/3", "2/3", 0.5]], "relaxed_in": "r²SCAN", "starting_structure": "a calculated one from the Alexandria database"}, "ground_state": {"method": "r²SCAN", "program": "our DFT code", "energy_above_hull_meV_per_atom": 63, "magnetic_order": "ferromagnetic"}, "notes_on_the_results": {"notes": ["Within 1.5 eV of the Fermi level the density of states, per eV and atom and averaged over about 0.1 eV, is highest (2.75) at the lower end of that range. Within 1.5 eV of the Fermi level it is lowest (0.29) at the upper end of that range."]}, "run_times": {"this_property": ["Our DFT code, r²SCAN single point with density of states (8 atoms, 576 k-points, 3,600-point k-mesh for the density of states, spin-polarised): 52 s on 16 vCPUs (AMD EPYC)."]}}